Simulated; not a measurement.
{"formula": "NiSn2", "space_group": "Cmce", "property": "Mössbauer parameters", "of": {"nucleus": "119Sn"}, "method": {"name": "r²SCAN", "program": "dft", "known_error": "In our tests its isomer shifts missed 27 measured ones by 0.12 mm/s on average, and its splittings were typically a quarter off, and too large for tin(II)."}, "notes": ["The parameters are for atoms at rest. Velocities are for the γ ray of 23.87 keV. The splitting has the sign of eQVzz, for the excited level's tabulated quadrupole moment Q of −132 mb (Stone, IAEA, INDC(NDS)-0833, 2021). A site's number counts its element's sites in the structure's order.", "The isomer shift is against CaSnO₃ or SnO₂, from the density at the nucleus by a straight line that is fitted to the measured shifts of 27 sites. How well it ranks similar crystals hasn't been tested.", "Spin–orbit coupling is left out, which can move the gradients at and beside Sn. In our tests it moved some heavy elements' by next to nothing, and Bi's in Bi₂Se₃ by over half.", "Where the asymmetry is near 1, the signs and Vzz's axis say little.", "The remaining notes are on the crystal's structure and ground state.", "r²SCAN puts grey tin, the reference for Sn, about 0.1 eV per atom too far below white tin, the metal (against the real difference in Mehl et al., arXiv:2010.07168). So a metal's formation energy can be about 0.1 eV too high for each Sn atom, as our fit to measured intermetallics also finds, with a wide scatter. That changes its energy above the hull only where elemental Sn is a competing phase."], "values": {"sites": {"Sn1": {"isomer_shift_mm_per_s": 2.11, "quadrupole_splitting_mm_per_s": 0.22, "Vzz_1e21_V_per_m2": -2.69, "asymmetry": 0.2, "Vzz_axis": "at 41° to its shortest bond (to Ni)"}, "Sn2": {"isomer_shift_mm_per_s": 2.09, "quadrupole_splitting_mm_per_s": -0.74, "Vzz_1e21_V_per_m2": 7.97, "asymmetry": 0.9, "Vzz_axis": "along a"}}, "mean_isomer_shift_mm_per_s": 2.1}, "structure": {"cell": {"a": 11.774, "b": 6.306, "c": 6.295}, "sites": [["Ni", "8d", 0.1138, 0, 0], ["Sn", "8e", 0.25, 0.247, 0.25], ["Sn", "8f", 0, 0.1621, 0.6641]], "relaxed_in": "r²SCAN", "starting_structure": "a calculated one from the Alexandria database"}, "ground_state": {"method": "r²SCAN", "program": "dft", "energy_above_hull_meV_per_atom": 48, "magnetic_order": "none"}, "notes_on_the_results": {"notes": ["By Löwdin's projections, Sn1's valence shell holds 1.49 s and 2.65 p electrons, of which the p orbital along the axis of Vzz holds 0.90 electrons, and the two across it 0.88 each on average; Sn2's valence shell holds 1.49 s and 2.67 p electrons, of which the p orbital along the axis of Vzz holds 0.82 electrons, and the two across it 0.92 each on average. These counts move charge from anions to cations, so they compare only between sites with like neighbours, and to about 0.03 electron. In our tests an imbalance of under 0.2 electron followed the gradient poorly. In a few test crystals an s electron was worth about +3.6 mm/s of shift, and a p electron −0.4.", "The remaining notes are on the crystal's structure and ground state.", "Another structure of this formula, one built by analogy with a form of PtSn₂, in space group Fm-3m, lies 37 meV per atom below the crystal."]}, "run_times": {"this_property": ["r²SCAN single point with electric field gradients, 2 runs (12 atoms): 13 s (448 k-points) and 19 s (800 k-points) on 16 vCPUs (AMD EPYC).", "r²SCAN single point (12 atoms, 448 k-points): 25 s on 16 vCPUs (Intel Xeon).", "Together these used 15 vCPU-minutes."]}}